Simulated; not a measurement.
{"formula": "Y3RhPt2AlSn2", "space_group": "Amm2", "property": "relaxed structure and formation energy", "method": {"name": "r²SCAN", "program": "our DFT code", "known_error": "On alloys and other crystals with few anions or none in our tests, it missed measured formation enthalpies by 0.05 eV per atom and volumes by 1.5% on average. Its competing phases and elements may have used any of our builds. Put on one zero, their energies agreed within 0.13 meV per atom in nine of ten, but about one magnetic run in fifty ended in another state."}, "notes": ["A learned potential took the relaxation's first steps, and DFT finished it. No distortion of lower symmetry was looked for, except any that an order of spins or orbitals brings, so the crystal may be unstable against one.", "The values with spin–orbit coupling rest on a further run, with no atom moved. All the others leave it out. In our tests on six compounds, our DFT code and VASP differed by 0.01 eV per atom on average in the coupling's effect on the formation energy.", "The hull is built from a list of measured and predicted phases of these elements, in the same method. Most of those were relaxed by a learned potential and then loosely by DFT, which in a few left the potential's cell as it was.", "In our tests the cohesive energies of 22 transition metals missed by 0.4 eV per atom on average, and a compound carries its elements' errors in proportion.", "The states at the Fermi level are averaged over about 0.1 eV.", "A label such as Y1 counts that element's sites, in the structure's order.", "Our list of phases has no other structure of this formula, so none was compared.", "r²SCAN puts grey tin, the reference for Sn, about 0.1 eV per atom too far below white tin, the metal (against the real difference in Mehl et al., arXiv:2010.07168). So a metal's formation energy can be about 0.1 eV too high for each Sn atom, as our fit to measured intermetallics also finds, with a wide scatter. That changes its energy above the hull only where elemental Sn is a competing phase."], "structure": {"cell": {"a": 3.831, "b": 13.119, "c": 7.442}, "sites": [["Y", "2a", 0, 0, 0], ["Y", "4d", 0, 0.2011, 0.3769], ["Rh", "2a", 0, 0, 0.5691], ["Pt", "4e", 0.5, 0.1616, 0.0913], ["Al", "2b", 0.5, 0, 0.3318], ["Sn", "4e", 0.5, 0.1271, 0.7076]], "relaxed_in": "r²SCAN", "before_relaxation": {"source": "a calculated one from the Open Quantum Materials Database", "space_group": "Amm2", "cell": {"a": 3.864, "b": 13.148, "c": 7.474}, "sites": [["Y", "2a", 0, 0, 0], ["Y", "4d", 0, 0.201, 0.3781], ["Rh", "2a", 0, 0, 0.5676], ["Pt", "4e", 0.5, 0.1612, 0.0927], ["Al", "2b", 0.5, 0, 0.332], ["Sn", "4e", 0.5, 0.127, 0.7092]]}}, "values": {"formation_energy_eV_per_atom": -1.132, "energy_above_hull_meV_per_atom": 25, "cohesive_energy_eV_per_atom": 5.5, "band_gap_eV": 0.0, "states_at_fermi_level_per_eV_per_atom": 0.47, "unenhanced_sommerfeld_coefficient_mJ_per_K2_per_mol_of_atoms": 1.1, "density_g_per_cm3": 9.09, "volume_Å3_per_atom": 20.78, "magnetic_order": "none", "formation_energy_with_spin_orbit_eV_per_atom": -1.122, "band_gap_with_spin_orbit_eV": 0.0, "states_at_fermi_level_with_spin_orbit_per_eV_per_atom": 0.5, "dimensions_of_bonding": 3, "is_polar": true, "nearest_neighbours_Å": {"Rh–Al": 2.61, "Rh–Sn": 2.74, "Pt–Al": 2.77, "Y–Pt": 2.91}, "neighbours": {"Y1": "4 Pt at 2.94 Å, 2 Al at 3.12 Å, 1 Rh at 3.21 Å and 4 Sn at 3.34 Å", "Y2": "4 Pt (2 at 2.91 and 2 at 3.07 Å), 1 Rh at 3.00 Å, 4 Sn (2 at 3.21 and 2 at 3.27 Å) and 2 Al at 3.28 Å", "Rh": "2 Al at 2.61 Å, 4 Sn at 2.74 Å and 3 Y (2 at 3.00 and 1 at 3.21 Å)", "Pt": "1 Al at 2.77 Å, 2 Sn at 2.89 and 2.90 Å and 6 Y (2 at 2.91, 2 at 2.94 and 2 at 3.07 Å)", "Al": "2 Rh at 2.61 Å, 2 Pt at 2.77 Å, 6 Y (2 at 3.12 and 4 at 3.28 Å) and 2 Sn at 3.26 Å", "Sn": "2 Rh at 2.74 Å, 2 Pt at 2.89 and 2.90 Å, 6 Y (2 at 3.21, 2 at 3.27 and 2 at 3.34 Å), 1 Al at 3.26 Å and 1 Sn at 3.34 Å"}, "shortest_distances_of_other_pairs_Å": {"Y–Y": 3.83, "Rh–Rh": 3.83, "Pt–Pt": 3.83, "Al–Al": 3.83}, "lowest_mixture_of_other_formulas": [{"formula": "Y3RhPt2Sn3", "space_group": "P-62m", "share_of_atoms": 0.5, "formation_energy_eV_per_atom": -1.144, "structure_is_from": "OQMD"}, {"formula": "Y2PtSn", "space_group": "P2_1/m", "share_of_atoms": 0.222, "formation_energy_eV_per_atom": -1.12, "structure_is_from": "Alexandria"}, {"formula": "YPtAl", "space_group": "Pnma", "share_of_atoms": 0.167, "formation_energy_eV_per_atom": -1.241, "structure_is_from": "the Materials Project"}, {"formula": "RhAl", "space_group": "Pm-3m", "share_of_atoms": 0.111, "formation_energy_eV_per_atom": -1.167, "structure_is_from": "the Materials Project"}], "energy_above_that_mixture_meV_per_atom": 25}, "notes_on_the_results": {"notes": ["The formation energy is relative to hcp Y (ferromagnetic in r²SCAN, unlike the real metal; the moments lower that metal by about 40 meV per Y atom), fcc Rh, fcc Pt, fcc Al and grey Sn.", "No lower state came from starting with parallel spins."]}, "run_times": {"relaxation_and_ground_state": ["The learned potential PET-MAD, first guess at the structure, which DFT may not use (9 atoms): 12 s on 4 vCPUs (AMD EPYC).", "Our DFT code, r²SCAN single point, 5 runs (9 atoms): from 13 s (168 k-points, light settings) to 36 s (480 k-points) on 4 vCPUs (AMD EPYC), summing to 1.9 min.", "Our DFT code, r²SCAN relaxation, 2 runs (9 atoms, 7 steps): 18 s (210 k-points) and 27 s (480 k-points) on 16 vCPUs (AMD EPYC).", "Our DFT code, r²SCAN single point with band energies (9 atoms, 240 k-points, bands at 202 k-points): 14 s on 16 vCPUs (AMD EPYC).", "Our DFT code, r²SCAN single point with density of states (9 atoms, 128 k-points, 1,024-point k-mesh for the density of states): 10 s on 16 vCPUs (AMD EPYC).", "Our DFT code, r²SCAN+SOC single point with density of states (9 atoms, 128 k-points, 1,024-point k-mesh for the density of states): 26 s on 16 vCPUs (AMD EPYC).", "Together these used 34 vCPU-minutes."]}}